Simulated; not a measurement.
{"formula": "Rb2(OH)I", "space_group": "P2_1/m", "property": "effective masses", "method": {"name": "r²SCAN+rVV10 without spin–orbit coupling or phonons, as the bare bands' conductivity masses, averaged over each edge's carriers at 300 K", "program": "The DFT code and BoltzTraP2 26.3.1", "known_error": "In our tests against HSE06 with spin–orbit coupling, r²SCAN's mean masses were 8% off for the electrons of 12 semiconductors and 13% off for the holes of nine, which were mostly too light."}, "notes": ["A carrier's mass is the harmonic mean over directions.", "The distance to the next band is the least at one k-point, among the states within 0.1 eV of the edge.", "Spin–orbit coupling on its heavy atoms can change the masses markedly.", "Values are capped at 50 mₑ. A heavier mass is only rough, and the interpolation's noise can make it far too light.", "The remaining notes are on the crystal's structure and ground state.", "The gap in r²SCAN+rVV10 is typically 20 to 30% too narrow, by our tests."], "structure": {"cell": {"a": 7.313, "b": 4.483, "c": 9.294, "beta": 108.93}, "sites": [["Rb", "2e", 0.1975, 0.25, 0.369], ["Rb", "2e", 0.2048, 0.25, 0.9702], ["O", "2e", 0.8209, 0.25, 0.8337], ["H", "2e", 0.6813, 0.25, 0.7957], ["I", "2e", 0.6703, 0.25, 0.2998]], "relaxed_in": "r²SCAN+rVV10", "starting_structure": "a calculated one, made by putting other elements into a structure from the Materials Project or the Crystallography Open Database and relaxing it with the learned potential PET-OMat"}, "values": {"electron_mass_mₑ": 0.38, "electron_masses_by_direction_mₑ": {"at 10° from [10−1]": 0.36, "at 4° from [101]": 0.37, "along b": 0.4}, "electron_density_of_states_mass_mₑ": 0.37, "effective_density_of_conduction_states_at_300_K_per_cm3": 5.7e+18, "conduction_bottom_at": "Γ", "distance_to_the_next_conduction_band_eV": 1.32, "hole_mass_mₑ": 1.6, "hole_masses_by_direction_mₑ": {"along b": 0.62, "along c": 3.3, "normal to the bc plane": "over 50"}, "hole_density_of_states_mass_mₑ": 3.7, "effective_density_of_valence_states_at_300_K_per_cm3": 1.8e+20, "valence_top_at": "Γ", "distance_to_the_next_valence_band_eV": 0.06}, "ground_state": {"method": "r²SCAN+rVV10", "program": "dft", "energy_above_hull_meV_per_atom": 6, "magnetic_order": "none"}, "notes_on_the_results": {"notes": ["Holes, whose edge lies at Γ: 0.62 mₑ along b, 3.33 along c and 640 normal to the bc plane, with a harmonic mean of 1.56. Their density-of-states mass, with all bands and valleys, is 3.66 mₑ. At the edge's own wavevector, the next band lies 0.21 eV lower. Among the states within 0.1 eV of the edge, that vertical distance falls to about 0.06 eV."]}, "run_times": {"this_property": ["r²SCAN+rVV10 single point with band energies, 6 runs (10 atoms, 36 k-points): from 7 s (bands at 59 k-points) to 13 s (bands at 42 k-points) on 16 vCPUs, summing to 60 s.", "BoltzTraP2, band interpolation and Boltzmann transport (10 atoms, 7 bands, 569 irreducible k-points): 26 s on 4 vCPUs (Intel Xeon).", "Together these used 18 vCPU-minutes."]}}